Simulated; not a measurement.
{"series": "Pairs of As on a site of Te with a defect on a site of Te in zinc-blende CdTe, at the charge +2", "what_changes": "the partner", "about": "These values are gathered from the members' own records, and the series may have further members that aren't given here. A pair of members is compared in the methods that have both. The methods disagree on it if two put it in opposite orders, each by more than any stated margin, and it's otherwise too close to tell if one is within that margin. Signs are counted likewise. A percentage is null where the mean size is within the margin. Agreement between methods doesn't show that they're right.", "quantities": [{"quantity": "the relaxation volume with the Fermi level tied to the conduction band's edge, in Å³", "methods_and_checks": ["Plane-wave PAW DFT, from supercells' stresses, with each method on its own lattice. Against measurements, and as a share of their mean size, HSE06 missed the volumes of 12 dopants in Si, Ge, GaAs and diamond by 20% on average, the pressure shifts of 16 levels in Si, Ge, GaAs and InP by 19%, and the traceless dipoles of 6 defects in Si and diamond by 26%, with every clear sign right. Most of those levels' shifts are largely the band's own. No other host was checked, and so no oxide or nitride."], "members": [{"member": "As on a site of Te", "HSE06": 61.7, "DD-r²SCAN": 56.5, "r²SCAN": 54.4}, {"member": "P on a site of Te", "HSE06": 55.8, "DD-r²SCAN": 51.0, "r²SCAN": 48.6}], "agreement": {"margin": 0.7, "all methods": {"on_each_member's_sign": {"agree": 2, "disagree": 0}, "on_each_pair's_order": {"agree": 1, "disagree": 0}}, "DD-r²SCAN against HSE06": {"on_each_member's_sign": {"agree": 2, "disagree": 0}, "on_each_pair's_order": {"agree": 1, "disagree": 0}, "mean_difference": -5.0, "mean_absolute_difference_as_percent_of_the_mean_size": 8.5, "mean_absolute_difference_in_changes_between_members_as_percent_of_their_mean_size": 6.8}, "r²SCAN against HSE06": {"on_each_member's_sign": {"agree": 2, "disagree": 0}, "on_each_pair's_order": {"agree": 1, "disagree": 0}, "mean_difference": -7.25, "mean_absolute_difference_as_percent_of_the_mean_size": 12.3, "mean_absolute_difference_in_changes_between_members_as_percent_of_their_mean_size": 1.7}}}]}